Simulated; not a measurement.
{"formula": "La3CoO6", "space_group": "Cmc2_1", "property": "lattice thermal conductivity", "of": {"temperature_K": 300}, "method": {"name": "the phonons' Boltzmann equation with three-phonon, four-phonon and isotope scattering but none by spins, and wave-like tunnelling between branches, on forces from r²SCAN+U", "program": "The DFT code, phono3py 4.13 and FourPhonon 1.3, with our own scripts for the force constants", "known_error": "In our test of r²SCAN near 300 K on 44 crystals that are bonded in three dimensions, it lay typically 13% above single crystals' measured values and 50% above polycrystals', and one in ten was off by a factor of 2. None of those was a metal or a magnet, or held hydrogen."}, "notes": ["The crystal is taken as perfectly ordered, and any mixing of its elements on one kind of site, as in a solid solution, would usually lower the conductivity, and greatly if their masses differ widely.", "The conductivity is a mean over directions, for the perfect lattice as it is at 0 K, whether or not that survives to this temperature.", "The force constants were fitted to the forces in 70 randomly displaced supercells, with Born charges found by perturbation theory with PBEsol+U, on the crystal as relaxed in that, with a U of 3.32 eV on Co.", "The forces are those of the ferromagnetic state that was calculated, at 0 K. Heat that the spins carry is left out, and so is their scattering of phonons. That scattering would lower the lattice's part, above all where the spins are disordered. In our test at 300 K, MnF₂, MnO and MnTe, and NiO and Fe₂O₃ with a U, came out at 0.7 to 1.4 times their measured conductivities, but Cr₂O₃ at 3.4 times.", "The strongest bonds set the cubic forces' share, which says little of a loosely held atom.", "The carriers' medians are weighted by the heat that each mode carries, and that of the free path needn't be the product of the other two. These medians follow whichever modes still carry the heat, so more scattering can raise them.", "Branches are counted from the lowest at each wavevector.", "The phonons' mesh has 270 wavevectors, and a listed mode's share of the heat is that of all its equivalent wavevectors together. The modes nearest Γ also stand for the longer waves that the mesh misses, so their shares, and those of the lowest frequencies, depend on the mesh.", "Tunnelling between branches is in the conductivity, and is left out of the shares of the heat and of the medians.", "An element's sites are numbered in the order in which the structure lists them.", "The heat capacity and the diffusivity too are the vibrations' alone.", "Wavevectors q are in the reciprocal axes of the conventional cell. After ≡ comes the shortest equivalent one.", "The remaining notes are on the crystal's structure and ground state.", "In our tests on oxides, the gap in r²SCAN with a U missed measured ones by 0.5 eV on average, and was about as often too wide as too narrow.", "r²SCAN+U can choose the wrong magnetic order, or give one to a crystal that really has none."], "structure": {"cell": {"a": 9.418, "b": 11.808, "c": 5.691}, "sites": [["La", "4a", 0, 0.1055, 0], ["La", "8b", 0.1972, 0.3898, 0.0411], ["Co", "4a", 0, 0.3144, 0.5754], ["O", "4a", 0, 0.2847, 0.2601], ["O", "4a", 0, 0.4524, 0.7223], ["O", "8b", 0.1514, 0.2403, 0.7472], ["O", "8b", 0.1593, 0.012, 0.2746]], "relaxed_in": "r²SCAN+U (U = 2.3 eV on Co)", "starting_structure": "a calculated one from the Open Quantum Materials Database"}, "values": {"conductivity_W_per_m_K": 2.8, "conductivity_by_axis_W_per_m_K": {"a": 2.5, "b": 2.2, "c": 3.7}, "isotopically_pure_conductivity_W_per_m_K": 2.8, "conductivity_in_100_nm_grains_W_per_m_K": 2.0, "conductivity_by_axis_within_one_100_nm_grain_W_per_m_K": {"a": 1.8, "b": 1.6, "c": 2.5}, "frequency_below_which_heat_is_carried_in_100_nm_grains_cm-1": {"50%": 54, "90%": 204}, "percent_of_heat_by_the_lowest_three_branches_in_100_nm_grains": 64, "lattice_thermal_diffusivity_mm2_per_s": 1.3, "isochoric_heat_capacity_MJ_per_m3_K": 2.2, "heat_carriers": {"median_free_path_nm": 42, "median_speed_km_per_s": 2.5, "median_lifetime_ps": 12, "percent_of_heat_capacity_that_carries_half_the_heat": 0.42}, "frequency_below_which_heat_is_carried_cm-1": {"50%": 44, "90%": 138}, "percent_of_heat_by_frequency_cm-1": {"0 to 50": 58, "50 to 100": 26, "100 to 150": 7, "150 to 200": 2, "200 to 250": 1, "250 to 300": 1, "over 300": 4}, "percent_of_heat_by_branch": {"1": 18, "2": 34, "3": 24, "4": 4, "5": 2, "6": 1, "7 to 60": 17}, "modes_that_carry_the_most_heat": [{"branch": 3, "at": "q = (0, 0, 1/9)", "equivalent_wavevectors": 2, "frequency_cm-1": 39, "speed_km_per_s": 5.9, "lifetime_ps": 34, "percent_of_heat": 6.8}, {"branch": 2, "at": "q = (1/5, 0, 1/9)", "equivalent_wavevectors": 4, "frequency_cm-1": 28, "speed_km_per_s": 2.9, "lifetime_ps": 46, "percent_of_heat": 4.3}, {"branch": 3, "at": "q = (1/5, 0, 0)", "equivalent_wavevectors": 2, "frequency_cm-1": 38, "speed_km_per_s": 5.2, "lifetime_ps": 24, "percent_of_heat": 4.3}, {"branch": 2, "at": "q = (0, 0, 1/9)", "equivalent_wavevectors": 2, "frequency_cm-1": 17, "speed_km_per_s": 2.6, "lifetime_ps": 91, "percent_of_heat": 3.7}, {"branch": 3, "at": "q = (1/5, 0, 1/9)", "equivalent_wavevectors": 4, "frequency_cm-1": 51, "speed_km_per_s": 5.1, "lifetime_ps": 12, "percent_of_heat": 3.4}, {"branch": 2, "at": "q = (1/5, 1/3, 0)", "equivalent_wavevectors": 4, "frequency_cm-1": 34, "speed_km_per_s": 2.8, "lifetime_ps": 29, "percent_of_heat": 3.2}, {"branch": 3, "at": "q = (0, 1/3, 1/9)", "equivalent_wavevectors": 4, "frequency_cm-1": 60, "speed_km_per_s": 4.8, "lifetime_ps": 9.2, "percent_of_heat": 3.0}, {"branch": 2, "at": "q = (0, 1/3, 0)", "equivalent_wavevectors": 2, "frequency_cm-1": 25, "speed_km_per_s": 2.6, "lifetime_ps": 45, "percent_of_heat": 2.9}], "heat_capacity_weighted_anharmonic_linewidth_percent_of_frequency": 2.8, "cubic_forces_at_classical_thermal_displacements_percent_of_harmonic": 18, "four_phonon_percent_of_heat_carrying_phonons_scattering": 6, "tunnelling_percent_of_conductivity": 13}, "ground_state": {"method": "r²SCAN+U", "program": "dft", "energy_above_hull_meV_per_atom": 9, "magnetic_order": "ferromagnetic"}, "notes_on_the_results": {"notes": ["The conductivity would be 6% higher without four-phonon scattering, and unchanged in the relaxation-time approximation.", "Our own correction for the longest sound waves, which phono3py's mesh samples poorly, gives 16% of the conductivity.", "The grains' walls are taken to scatter every phonon. The conductivity in grains includes 0.37 W/(m K) of tunnelling, which was calculated again with the walls' scattering added to the modes' widths. The values by axis within one grain include tunnelling.", "Tunnelling isn't calculated again for the mean values without four-phonon scattering and with one isotope of each element, but is held at 0.37 W/(m K).", "By the fitted force constants, the lowest optical mode at Γ is 70 cm⁻¹, with 86% of its kinetic energy on La (65% on La2 and 21% on La1); and the lowest mode of the waves that double the cell, at the zone-boundary point q = (1, 0, 0) ≡ (0, 1, 0), is 41 cm⁻¹, with 79% of its kinetic energy on La (78% on La2) and 12% on O. A mode can be low because its atoms are heavy, so these shares needn't show which atom is held most loosely.", "A separate calculation of its harmonic spectrum, by frozen waves, found no imaginary mode at its own wavevectors."]}, "run_times": {"this_property": ["Drawing of randomly displaced supercells: 2 s on 4 vCPUs (Intel Xeon).", "r²SCAN+U single point, 74 runs (spin-polarised): from 36 s (60 atoms, 6 k-points) to 4.0 min (100 atoms, 12 k-points) on 16 vCPUs (AMD EPYC), summing to 2.2 h.", "PBEsol+U single point, 5 runs (20 atoms, spin-polarised): from 14 s (16 k-points, light settings) to 65 s (120 k-points) on 4 vCPUs (AMD EPYC), summing to 2.3 min.", "PBEsol+U search for the lowest filling of the orbitals, 2 runs (20 atoms, 8 k-points, spin-polarised, light settings): 13 to 50 s each on 4 vCPUs (AMD EPYC).", "PBEsol+U relaxation (20 atoms, 32 k-points, spin-polarised, 7 steps): 25 s on 16 vCPUs (AMD EPYC).", "PBEsol+U single point with band energies, 2 runs (20 atoms, 120 k-points, spin-polarised): 26 s (bands at 13 k-points) and 37 s (bands at 57 k-points) on 16 vCPUs (AMD EPYC).", "PBEsol+U DFPT permittivity and Born charges with their ground state (20 atoms, 90 k-points, spin-polarised): 10 min on 16 vCPUs (AMD EPYC).", "phono3py and FourPhonon, phonon Boltzmann transport with three-phonon scattering and randomly sampled four-phonon processes, after a fit of force constants to given forces (20 atoms, 270 three-phonon q-points): 6.6 min on 16 vCPUs (AMD EPYC).", "Together these used 40 vCPU-hours."]}}